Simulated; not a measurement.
{"formula": "Ti2Ni2InBi", "space_group": "I-42d", "property": "electric field gradients and quadrupole couplings", "method": {"name": "r²SCAN", "program": "our DFT code", "known_error": "In our tests on 74 crystals, 83 quadrupole couplings of various elements lay typically 10% from the measured ones, and within 25% four times in five, though small ones can be far off."}, "notes": ["The gradients are for atoms at rest. Vzz is the tensor's principal value of largest size. A coupling is the size of eQVzz/h, for the isotope's tabulated quadrupole moment Q (Stone, IAEA, INDC(NDS)-0833, 2021, and for Bi arXiv:2503.19488). The gradients are calculated with harder PAW data than usual, which can change the gradients at elements other than Bi by about a tenth.", "Spin–orbit coupling is left out, which can move the gradients at and beside In and Bi. In our tests it moved some heavy elements' by next to nothing, and Bi's in Bi₂Se₃ by over half.", "The gradient at Ni is less sure than the known error says. In our repeats of gradients over 0.3 × 10²¹ V/m² that passed our other checks, our DFT code's and VASP's sizes differed by over a quarter at 17 of 48 sites of Ni and 12 of 44 of Ir, against 4% of all others.", "The remaining notes are on the crystal's structure and ground state.", "Without spin–orbit coupling, the gap in r²SCAN of a compound of Pb, Bi or Po can be far wider than the real one, as it is in PbTe and Bi₂Te₃."], "caution": "Some of these results are doubtful; see the notes after them.", "structure": {"cell": {"a": 5.971, "c": 11.973}, "sites": [["Ti", "8c", 0, 0, 0.2436], ["Ni", "8d", 0.2489, 0.25, 0.125], ["In", "4a", 0, 0, 0], ["Bi", "4b", 0, 0, 0.5]], "relaxed_in": "r²SCAN", "starting_structure": "a calculated one from the Open Quantum Materials Database"}, "values": {"sites": {"Ti": {"Vzz_1e21_V_per_m2": -1.64, "asymmetry": 0.99, "isotope": "49Ti", "quadrupole_coupling_size_MHz": 9.79, "highest_NQR_line_MHz": 1.88}, "Ni": {"Vzz_1e21_V_per_m2": 2.9, "asymmetry": 0.94, "isotope": "61Ni", "quadrupole_coupling_size_MHz": 11.4, "highest_NQR_line_MHz": 6.47}, "In": {"Vzz_1e21_V_per_m2": -1.68, "asymmetry": 0.0, "isotope": "115In", "quadrupole_coupling_size_MHz": 31.3, "highest_NQR_line_MHz": 5.22}, "Bi": {"Vzz_1e21_V_per_m2": 6.04, "asymmetry": 0.0, "Vzz_axis": "along c", "isotope": "209Bi", "quadrupole_coupling_size_MHz": 61.6, "highest_NQR_line_MHz": 10.3}}}, "ground_state": {"method": "r²SCAN", "program": "our DFT code", "energy_above_hull_meV_per_atom": 0, "magnetic_order": "none"}, "notes_on_the_results": {"notes": ["By Löwdin's projections, Bi's p orbital along the axis of Vzz holds 1.27 electrons, and the two across it 1.27 each on average. These counts move charge from anions to cations, so they compare only between sites with like neighbours, and to about 0.03 electron. In our tests an imbalance of under 0.2 electron followed the gradient poorly.", "Where the asymmetry is near 1, Vzz's sign and axis say little."]}, "run_times": {"this_property": ["Our DFT code, r²SCAN single point with electric field gradients (12 atoms, 200 k-points, 800 eV cutoff): 53 s on 4 vCPUs (AMD EPYC).", "Our DFT code, r²SCAN single point (12 atoms, 200 k-points): 24 s on 4 vCPUs (AMD EPYC).", "Together these used 5.1 vCPU-minutes."]}}